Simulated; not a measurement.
{"molecule": "TiI", "what": "How titanium monoiodide ionises, takes up an electron and breaks into ions, in the gas", "formula": "ITi", "about": "Each species is calculated as one molecule in vacuum, in its lowest form found. Molecules are chosen to fill series, and some have never been made.", "series": ["The ions of MI, in the gas", "The ions of TiX, in the gas", "The ions of TiClₙI, in the gas", "The ions of TiIₙ, in the gas", "Ions by the loss of I from MI, in the gas", "Ions by the loss of X from TiX, in the gas", "Ions by the loss of I from TiClₙI, in the gas", "Ions by the loss of I from TiIₙ, in the gas"], "method": {"program": "PySCF 2.15.1, with density fitting. Our own code converges most of its orbitals, by direct minimisation, moves the atoms, and does some of its sums in a faster order.", "structures": "Relaxed in ωB97X-D3(BJ) and def2-TZVP (def2-SVP on C and H past 12 atoms), with core potentials beyond Kr, and with diffuse s and p functions for an anion. Differences of its forces gave the harmonic vibrations. Hirshfeld's charges and spins rest on spherical, spin-restricted Hartree–Fock atoms in their ground configurations, with fractional fillings.", "search": "A neutral's shapes, conformers and spins were searched with the learned potential OrbMol-v2, and then with DFT. Each ion was relaxed in its likely spins, first in def2-SVP, from the neutral's structure, from forms that the potential proposed and, with up to 8 atoms, from stretched and bent ones. It's the lowest form that any start reached, even if its bonds changed. Other isomers weren't searched for, and may lie lower.", "energies": "Differences of single points on those structures, with all electrons and scalar relativity (X2C), in x2c-TZVPPall with diffuse s, p and d functions (on H, x2c-TZVPall with a diffuse s). Each electronic state is the lowest found in ωB97X-D3(BJ), and the other methods start from it. Open shells are unrestricted, and so is a singlet where that was found to lower it. The main method is ωB97M-V, whose VV10 term is added after convergence, and B2GP-PLYP is a double hybrid. Each species has the spin that is lowest in ωB97M-V, unless all three other functionals put another lower. PBE0, and r²SCAN more so, tend to spread a hole or an extra electron too widely, which makes such ions too stable. An anion counts only if it holds its electron, in ωB97M-V and at its own structure, since the energy of one that doesn't depends on the basis.", "CCSD(T)": "On BHandHLYP's determinant of the same state, in x2c-QZVPPall with diffuse s to f functions (on H, x2c-TZVPPall with diffuse s and p). The empty orbitals are cut to the natural ones with fillings over about 10⁻⁴, and MP2 adds the rest. The valence is correlated, with the outer core of groups 1 to 12 and the filled d shell of groups 13 and 14. It isn't extrapolated to a complete basis.", "shared_terms": "Every method's value includes the same spin–orbit shift, from two-component X2C with Boettger's screening, in a split-valence basis, with 30% exact and 70% non-collinear Slater exchange, whose spin part is scaled where a transition metal's spin would otherwise change. In tests that scaling itself lowered a state by up to 0.14 eV (2% of an ionisation energy), and which states had it isn't recorded. The shift can also miss much of a degenerate level's lowering, which matters most in small radicals of heavy metals. Adiabatic values and thresholds are for 0 K, with the same unscaled zero-point energies. Vertical ones have none. An affinity is positive where the anion lies below the neutral.", "neutrals_whose_search_was_refined_in_PBE0-D3(BJ)_in_dft": ["TiI"]}, "checks_against_measurements": ["On 24 measured vertical ionisation energies of transition metals' compounds (d⁰ and d¹⁰ halides and oxides, metallocenes and two carbonyls), ωB97M-V is off by a mean of 0.22 eV (2.3%), which passes the limit of 5% that was set beforehand, as do its trends. Its mean signed error is -0.7%, and its largest is 0.64 eV. Its differences between related molecules are 32% off, and 27 of the 30 that are clearly not zero have the right sign. The other methods' mean errors are PBE0-D3(BJ) 3.5% on 24, r²SCAN-D4 4.2% on 24, B2GP-PLYP-D3(BJ) 4.2% on 24, CCSD(T) 1.6% on 16.", "On 23 measured adiabatic ionisation energies of transition metals' compounds (small oxides, carbonyls, Cp compounds and three monofluorides), ωB97M-V is off by a mean of 0.22 eV (2.9%), which passes the limit of 5% that was set beforehand, as do its trends. It had no case like this one, so this counts as unchecked.", "On 36 measured adiabatic electron affinities of transition metals' compounds (mostly oxides and carbonyls, with only two halides), ωB97M-V is off by a mean of 0.20 eV (9.8%), which passes the limit of 12% that was set beforehand, as do its trends. It had no case like this one, so this counts as unchecked.", "On 14 measured vertical detachment energies (two thirds of them of metal halides' closed-shell anions), ωB97M-V is off by a mean of 0.13 eV (2.7%), but that is too few to judge. It gave no value for 1 more. Its mean signed error is -2.0%, and its largest is 0.22 eV. Its differences between related molecules are 17% off, and 5 of the 5 that are clearly not zero have the right sign. The other methods' mean errors are PBE0-D3(BJ) 11.1% on 14, r²SCAN-D4 15.0% on 14, B2GP-PLYP-D3(BJ) 5.4% on 14, CCSD(T) 1.2% on 14.", "On 16 measured thresholds of dissociative ionisation (of halomethanes, three hydrides and three carbonyls), ωB97M-V is off by a mean of 0.25 eV (2.1%), which passes the limit of 3% that was set beforehand, as do its trends. It had no case like this one, so this counts as unchecked.", "Vertical affinities and the other thresholds have no check of their own."], "check_of_the_search": "120 of these molecules, of up to 25 atoms, were drawn at random and calculated again from other starts, with twice the search. Of 63 main-group ones, 59 kept their ionisation energies and adiabatic affinity within 0.05 eV (about 0.5% of an ionisation energy), and in 1 a value changed by over 0.2 eV or only one search found the ion. Of 57 with a transition metal, 54 kept their ionisation energies and adiabatic affinity within 0.05 eV (about 0.5% of an ionisation energy), and in none a value changed by over 0.2 eV or only one search found the ion.", "check_in_a_second_code": "Psi4 1.11 repeated ωB97M-V's single points for 56 small molecules drawn at random, from its own first guess and with no search for the electronic state. Of 99 adiabatic ionisation energies and affinities, 88 agree within 0.02 eV (about 0.2% of an ionisation energy, or 1% of an affinity), and 9 differ by over 0.1 eV. In 8 of those Psi4's total energies are the higher, as they would be if it stopped in a higher state. The median difference is 0.3 meV. ", "doubts": ["ωB97X-D3(BJ)'s bonds from iodine to heavy atoms are often 1 to 2% shorter than PBE0-D3(BJ)'s, and probably too short and stiff. We estimate that this lowers every method's vertical affinity and detachment energy by about 0.05 eV for each iodine, and by up to 0.3 eV (10 to 17%) in SnI4.", "Some of these results are doubtful; see the notes after them."], "ionisation": {"vertical_ionisation_energy": {"eV": {"ωB97M-V": 6.87, "PBE0-D3(BJ)": 6.98, "r²SCAN-D4": 6.96, "B2GP-PLYP-D3(BJ)": 6.85, "CCSD(T)": 6.91}, "agreement": "They agree on its sign, and span 0.13 eV (2% of ωB97M-V's).", "of_which_eV": {"spin–orbit": -0.02}}, "adiabatic_ionisation_energy": {"eV": {"ωB97M-V": 6.82, "PBE0-D3(BJ)": 6.86, "r²SCAN-D4": 6.9, "B2GP-PLYP-D3(BJ)": 6.75, "CCSD(T)": 6.75}, "agreement": "They agree on its sign, and span 0.15 eV (2% of ωB97M-V's).", "of_which_eV": {"zero-point": 0.0, "spin–orbit": -0.02}}, "the_ion's_relaxation_from_the_neutral's_structure_in_ωB97M-V_eV": -0.06, "the_orbital_that_is_emptied_in_ωB97M-V": {"percent_on": {"Ti 4s": 66, "Ti 3d": 29, "beyond the free atoms' filled and partly filled shells": 5}, "rms_radius_Å": 1.8, "without_that_electron_it_is_a": "triplet"}}, "attachment": {"vertical_electron_affinity": {"eV": {"ωB97M-V": 1.2, "PBE0-D3(BJ)": 1.02, "r²SCAN-D4": 0.94, "B2GP-PLYP-D3(BJ)": 1.16, "CCSD(T)": 1.33}, "agreement": "They agree on its sign, and span 0.39 eV (33% of ωB97M-V's).", "of_which_eV": {"spin–orbit": -0.01}}, "adiabatic_electron_affinity": {"eV": {"ωB97M-V": 1.31, "PBE0-D3(BJ)": 1.11, "r²SCAN-D4": 1.01, "B2GP-PLYP-D3(BJ)": 1.28, "CCSD(T)": 1.45}, "agreement": "They agree on its sign, and span 0.44 eV (34% of ωB97M-V's).", "of_which_eV": {"zero-point": 0.01, "spin–orbit": -0.01}}, "anion's_vertical_detachment_energy": {"eV": {"ωB97M-V": 1.35, "PBE0-D3(BJ)": 1.16, "r²SCAN-D4": 1.06, "B2GP-PLYP-D3(BJ)": 1.3, "CCSD(T)": 1.47}, "agreement": "They agree on its sign, and span 0.41 eV (30% of ωB97M-V's).", "of_which_eV": {"spin–orbit": -0.01}}, "the_ion's_relaxation_from_the_neutral's_structure_in_ωB97M-V_eV": -0.11, "the_extra_electron's_orbital_in_the_relaxed_anion_in_ωB97M-V": {"percent_on": {"Ti 4s": 79, "I 5p": 4, "Ti 3d": 4, "beyond the free atoms' filled and partly filled shells": 12}, "rms_radius_Å": 2.5, "without_that_electron_it_is_a": "quartet"}}, "breaking": {"a_threshold_is": "The least energy that an electron has to bring, for two parts at rest in their lowest forms. An ion can appear later than that, since no barrier or rate of breaking is calculated, and attachment happens only at the molecule's resonances, which aren't calculated either. A negative threshold means that the step gives out energy. To break a bond into neutrals or an ion pair, an electron usually has to excite the molecule first, which can take several eV more than the energy given. Only the breaks that are listed were calculated, and another, such as one within a ligand or the loss of H2 or HX, may need less.", "breaks": [{"parts": [{"species": "Ti", "name": "titanium atom", "spins": {"Ti": "triplet", "Ti⁺": "quartet", "Ti⁻": "quartet"}, "in_ωB97M-V_eV": {"adiabatic ionisation energy": 6.6, "adiabatic electron affinity": 0.06}}, {"species": "I", "name": "iodine atom", "spins": {"I": "doublet", "I⁺": "triplet", "I⁻": "singlet"}, "in_ωB97M-V_eV": {"adiabatic ionisation energy": 10.32, "adiabatic electron affinity": 2.92}}], "thresholds": [{"bond dissociation energy at 0 K": "TiI → Ti + I", "eV": {"ωB97M-V": 2.84, "PBE0-D3(BJ)": 3.34, "r²SCAN-D4": 3.75, "B2GP-PLYP-D3(BJ)": 2.92, "CCSD(T)": 2.76}, "agreement": "They agree on its sign, and span 0.99 eV (35% of ωB97M-V's).", "of_which_eV": {"zero-point": -0.02, "spin–orbit": -0.29}}, {"dissociative ionisation": "e⁻ + TiI → Ti⁺ + I + 2 e⁻", "eV": {"ωB97M-V": 9.44, "PBE0-D3(BJ)": 9.76, "r²SCAN-D4": 9.86, "B2GP-PLYP-D3(BJ)": 9.74, "CCSD(T)": 9.84}, "agreement": "They agree on its sign, and span 0.42 eV (4% of ωB97M-V's).", "of_which_eV": {"zero-point": -0.02, "spin–orbit": -0.29}, "dissociation_energy_of_TiI⁺_into_these_in_ωB97M-V_eV": 2.62}, {"dissociative ionisation": "e⁻ + TiI → Ti + I⁺ + 2 e⁻", "eV": {"ωB97M-V": 13.17, "PBE0-D3(BJ)": 13.7, "r²SCAN-D4": 14.13, "B2GP-PLYP-D3(BJ)": 13.19, "CCSD(T)": 13.01}, "agreement": "They agree on its sign, and span 1.12 eV (9% of ωB97M-V's).", "of_which_eV": {"zero-point": -0.02, "spin–orbit": -0.5}, "dissociation_energy_of_TiI⁺_into_these_in_ωB97M-V_eV": 6.34}, {"dissociative attachment": "e⁻ + TiI → Ti⁻ + I", "eV": {"ωB97M-V": 2.79, "PBE0-D3(BJ)": 2.95, "r²SCAN-D4": 2.92, "B2GP-PLYP-D3(BJ)": 3.04, "CCSD(T)": 2.86}, "agreement": "They agree on its sign, and span 0.25 eV (9% of ωB97M-V's).", "of_which_eV": {"zero-point": -0.02, "spin–orbit": -0.29}, "dissociation_energy_of_TiI⁻_into_these_in_ωB97M-V_eV": 4.1}, {"dissociative attachment": "e⁻ + TiI → Ti + I⁻", "eV": {"ωB97M-V": -0.08, "PBE0-D3(BJ)": 0.37, "r²SCAN-D4": 0.74, "B2GP-PLYP-D3(BJ)": 0.01, "CCSD(T)": -0.18}, "agreement": "They disagree on its sign, and span 0.92 eV (1150% of ωB97M-V's).", "of_which_eV": {"zero-point": -0.02, "spin–orbit": 0.01}, "dissociation_energy_of_TiI⁻_into_these_in_ωB97M-V_eV": 1.23}, {"ion pair": "e⁻ + TiI → Ti⁺ + I⁻ + e⁻", "eV": {"ωB97M-V": 6.52, "PBE0-D3(BJ)": 6.79, "r²SCAN-D4": 6.86, "B2GP-PLYP-D3(BJ)": 6.83, "CCSD(T)": 6.9}, "agreement": "They agree on its sign, and span 0.38 eV (6% of ωB97M-V's).", "of_which_eV": {"zero-point": -0.02, "spin–orbit": 0.02}}]}], "notes": ["In ωB97M-V the lowest dissociative ionisation here is e⁻ + TiI → Ti⁺ + I + 2 e⁻, at 9.44 eV. It's the lowest in the other methods too.", "In ωB97M-V the lowest dissociative attachment here is e⁻ + TiI → Ti + I⁻, at -0.08 eV. It's the lowest in the other methods too."]}, "structures": [{"species": "TiI", "spin": "quartet", "⟨S²⟩_in_ωB97M-V": 3.76, "spins_relaxed": ["doublet", "quartet"], "electronic_energies_of_other_low_spins_over_this_one_eV": {"doublet": {"ωB97M-V": 0.38, "PBE0-D3(BJ)": 0.61, "r²SCAN-D4": 0.62, "B2GP-PLYP-D3(BJ)": 0.4, "note": "This is a mixture of spins (⟨S²⟩ is 1.75 in ωB97M-V), so the pure doublet's gap may differ much."}}, "in_ωB97X-D3(BJ)": {"parts": [{"part": "Ti", "count": 1, "Hirshfeld_charge_e": 0.28, "Hirshfeld_spin": 2.94}, {"part": "I", "count": 1, "distances_Å": {"Ti–I": 2.602}, "Hirshfeld_charge_e": -0.28, "Hirshfeld_spin": 0.07}], "zero_point_energy_eV": 0.017, "harmonic_wavenumbers_cm⁻¹": "268", "atoms_Å": "Ti 0.000 0.000 0.000; I -1.689 -1.955 -0.307"}}, {"species": "TiI⁺", "spin": "triplet", "⟨S²⟩_in_ωB97M-V": 2.01, "spins_relaxed": ["singlet", "triplet", "quintet"], "electronic_energies_of_other_low_spins_over_this_one_eV": {"singlet": {"ωB97M-V": 0.41, "PBE0-D3(BJ)": 0.45, "r²SCAN-D4": 0.52, "B2GP-PLYP-D3(BJ)": 0.48, "note": "This is a mixture of spins (⟨S²⟩ is 0.99 in ωB97M-V), so the pure singlet's gap may differ much. It's probably about twice as large."}}, "starts_relaxed": {"by DFT": 9}, "in_ωB97X-D3(BJ)": {"parts": [{"part": "Ti", "count": 1, "Hirshfeld_charge_e": 0.94, "Hirshfeld_spin": 2.02}, {"part": "I", "count": 1, "distances_Å": {"Ti–I": 2.472}, "Hirshfeld_charge_e": 0.06, "Hirshfeld_spin": -0.02}], "zero_point_energy_eV": 0.02, "harmonic_wavenumbers_cm⁻¹": "329", "atoms_Å": "Ti 0.000 0.000 0.000; I -1.629 -1.847 -0.214"}}, {"species": "TiI⁻", "spin": "triplet", "⟨S²⟩_in_ωB97M-V": 2.03, "spins_relaxed": ["singlet", "triplet", "quintet"], "electronic_energies_of_other_low_spins_over_this_one_eV": {"singlet": {"ωB97M-V": 0.45, "PBE0-D3(BJ)": 0.5, "r²SCAN-D4": 0.54, "B2GP-PLYP-D3(BJ)": 0.54, "note": "This is a mixture of spins (⟨S²⟩ is 1.01 in ωB97M-V), so the pure singlet's gap may differ much. It's probably about twice as large."}}, "starts_relaxed": {"by DFT": 9}, "in_ωB97X-D3(BJ)": {"parts": [{"part": "Ti", "count": 1, "Hirshfeld_charge_e": -0.54, "Hirshfeld_spin": 1.97}, {"part": "I", "count": 1, "distances_Å": {"Ti–I": 2.748}, "Hirshfeld_charge_e": -0.46, "Hirshfeld_spin": 0.03}], "zero_point_energy_eV": 0.011, "harmonic_wavenumbers_cm⁻¹": "185", "atoms_Å": "Ti 0.000 0.000 0.000; I -1.762 -2.081 -0.336"}}], "notes_on_the_results": {"doubts": ["ωB97M-V is 0.40 eV from CCSD(T) for e⁻ + TiI → Ti⁺ + I + 2 e⁻ (and over 0.35 eV for 1 more threshold), so the main value is unsure.", "The spin–orbit shift, which is only rough for a transition metal's ions, is 0.50 eV for e⁻ + TiI → Ti + I⁺ + 2 e⁻ (and over 0.1 eV for 3 more thresholds).", "The methods disagree on the spin of Ti: the quintet is lower in r²SCAN-D4, by up to 0.37 eV. The relaxed Ti is taken as the triplet in every method.", "In r²SCAN-D4, TiI⁺ at the neutral's structure slid away from the electronic state that it started in."]}, "run_times": ["ωB97X-D3(BJ) relaxations of a neutral species, with its vibrations, and its single points in four functionals and with spin–orbit coupling, and its ions at that structure, its Hartree–Fock orbitals and its dipole in small fields, in PySCF, 3 runs (1 to 2 atoms): 43 to 386 s each on 4 vCPUs (AMD EPYC).", "CCSD(T) in a quadruple-zeta basis, in PySCF, 9 runs (1 to 2 atoms): 11 to 254 s each on 4 vCPUs (AMD EPYC).", "ωB97X-D3(BJ) relaxations of a cation, with its vibrations, and its single points in four functionals and with spin–orbit coupling, in PySCF, 3 runs (1 to 2 atoms): 30 to 310 s each on 4 vCPUs (AMD EPYC).", "ωB97X-D3(BJ) relaxations of an anion, with its vibrations, and its single points in four functionals and with spin–orbit coupling, in PySCF, 3 runs (1 to 2 atoms): 39 to 534 s each on 4 vCPUs (AMD EPYC)."]}